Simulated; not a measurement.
{"formula": "Ca2LaTaN4", "space_group": "Pmn2_1", "property": "piezoelectric response", "method": {"name": "r²SCAN, from the Berry phases and stresses of strained cells, the Born charges and the vibrations at Γ, at 0 K", "program": "dft", "known_error": "In our tests of r²SCAN on three crystals like wurtzite, d₃₃ was 2 to 20% from the measured one, and a soft crystal's coefficients, or those whose electrons' and atoms' parts largely cancel, can be much further off."}, "notes": ["The coefficients are the independent ones of one domain, in Voigt's notation, with x along a and y in the plane of a and b. e is for a held strain, and d for a free crystal. Both change sign in the inverted crystal.", "The values leave out spin–orbit coupling.", "The remaining notes are on the crystal's structure and ground state.", "The gap in r²SCAN is typically 20 to 30% too narrow, by our tests."], "values": {"largest_longitudinal_e_C_per_m2": 1.89, "largest_longitudinal_d_pC_per_N": 83.5, "largest_shear_d_pC_per_N": 90.9, "size_of_hydrostatic_d_pC_per_N": 23.7, "largest_longitudinal_g_mV_m_per_N": 247, "largest_thickness_coupling_k2_percent": 22.7, "largest_shear_thickness_coupling_k2_percent": 41.0, "largest_clamped_film_e31f_C_per_m2": 2.59, "largest_harvesting_figure_GPa": 35.4, "e_C_per_m2": {"e15": -0.21, "e24": -0.21, "e31": -0.59, "e32": -0.58, "e33": 1.89}, "d_pC_per_N": {"d15": -3.5, "d24": -3.7, "d31": -33.6, "d32": -26.2, "d33": 83.5}, "elastic_constants_GPa": {"C11": 154, "C12": 105, "C13": 87.9, "C22": 144, "C23": 80.4, "C33": 83.2, "C44": 56.3, "C55": 58.3, "C66": 20.8}}, "structure": {"cell": {"a": 7.709, "b": 6.746, "c": 5.414}, "sites": [["Ca", "4b", 0.2468, 0.1661, 0], ["La", "2a", 0, 0.3498, 0.4983], ["Ta", "2a", 0, 0.6813, 0.0288], ["N", "2a", 0, 0.3929, 0.9641], ["N", "2a", 0, 0.6822, 0.3834], ["N", "4b", 0.2187, 0.8173, 0.9446]], "relaxed_in": "r²SCAN", "starting_structure": "a calculated one from the Alexandria database"}, "ground_state": {"method": "r²SCAN", "program": "dft", "energy_above_hull_meV_per_atom": 0, "magnetic_order": "none"}, "notes_on_the_results": {"notes": ["The longitudinal e is largest in size along c, at +1.89 C/m². Of that, −0.58 comes from the electrons with the atoms held, and +2.47 from the atoms' shifts.", "A plate's most nearly longitudinal thickness vibration has a coupling k² of up to 22.7%, with the plate's normal along c. Along it, the static permittivity with the cell held is 16.5, and the stiffness against stretching is 83 GPa. A shear thickness vibration's k² is up to 41.0%, with the normal along (x, y, z) = (0.58, 0.00, 0.81). Its motion is along (x, y, z) = (−0.69, 0.00, 0.73), with an e of 1.11 C/m² in size and a stiffness at zero field of 13.2 GPa. The static permittivity along that normal is 15.2.", "In a film that its substrate holds in the plane, the transverse coefficient e₃₁,f, which is the charge on its faces for a stretch in the plane, is up to 2.59 C/m² in size, with the film's normal along c. With that normal, e₃₁,f is −2.59 C/m² for a stretch along (x, y, z) = (1.00, 0.00, 0.00), against −2.41 for one across that. Of the −2.59, +0.87 comes from the electrons with the atoms held, and −3.46 from the atoms' shifts. The harvesting figure e₃₁,f²/ε is up to 35.4 GPa, with the normal along c, where the film's relative permittivity is 21.3.", "In size, the largest longitudinal d is 83.5 pC/N, along c. The largest voltage coefficient g of a plate with electrodes on its faces, which is d over the free crystal's permittivity, both along its normal, is 247 mV m/N, along c. The largest shear coefficient of any cut is 90.9 pC/N in size, with the field along (x, y, z) = (0.57, 0.00, 0.82), and the shear in a plane that contains the field. The hydrostatic coefficient, which is the polarisation that an equal pressure on all sides gives, is 23.7 pC/N in size. For a field along the polar axis, in whichever sense gives the larger result, the least of the three principal strain coefficients is −33.6 pC/N."]}, "run_times": {"this_property": ["r²SCAN DFPT Γ-point phonons, permittivity and Born charges with their ground state (16 atoms, 48 k-points, further k-points of its own for the field's response): 55 s on 16 vCPUs (AMD EPYC).", "r²SCAN single point with Berry-phase polarisation, 7 runs (16 atoms, 80 k-points): 24 to 33 s each on 4 vCPUs (AMD EPYC), summing to 3.4 min.", "Together these used 28 vCPU-minutes."]}}